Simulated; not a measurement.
{"defect": "a vacancy of Si", "passivant": "2 H", "place": "3.5 Å into the Si₀.₇₅Ge₀.₂₅ from interface 1, strained Si₀.₇₅Ge₀.₂₅(001) under SiO₂", "stack": "SiO₂ on strained Si₀.₇₅Ge₀.₂₅(001)", "series": ["H at one Si vacancy (at Si88, a vacancy of Si) in a stack of SiO₂ on strained Si₀.₇₅Ge₀.₂₅(001), by the number of passivating atoms"], "model": "The clean cell has 208 atoms and is 10.9 × 10.9 Å in the plane. It repeats 18 Å of Si₀.₇₅Ge₀.₂₅ and 12 Å of amorphous SiO₂, with no vacuum. In the plane the Si₀.₇₅Ge₀.₂₅ has r²SCAN's lattice constant of Si (a = 5.444 Å). The alloy is ordered, but its atoms that bond to the film's anions are all Si, and so are those that bear H. Its band edges are those of a 16-atom cell of another order, which in r²SCAN lay within 0.06 eV (about 10% of the gap) of the mean of six random 64-atom ones. The film is one small, fully bonded network of about 2.2 g/cm³, which stands in for the glass. The channel's atoms with one, two and three bonds to O number 2, 5 and 2 at interface 1, and 2, 5 and 0 at interface 2. The cell has the bonds of a model of SiO₂ on Si(001). That is one of 48 networks that were annealed by switching bonds under a model of springs, with six H atoms on chosen sorts of site. The learned potential PET-MAD relaxed the lowest, and r²SCAN chose among eight for a low energy, a clean gap, a small field in the channel and a usual density. The cell was aged until 47 anneals and pushes with PET-MAD proposed nothing that r²SCAN put 0.01 eV lower. r²SCAN then relaxed its atoms and its period. A real interface has many local structures, and this is only one. The disorder of so small a cell leaves a built-in field of about 0.5 V/nm in the film, in HSE06, which shifts its levels with depth. The alloy's order has two planes of pure Si and two of half Ge in turn, which a trend with depth will follow. The three planes beside interface 2 have no Ge.", "method": "Plane-wave PAW DFT in our DFT code, with waves that fade out about a cutoff of 510 eV and end at 561, the one k-point (¼, ¼, ¼) and 0.01 eV of Gaussian smearing. The meta-GGA r²SCAN and the screened hybrid HSE06 each relaxed all the atoms, at a fixed lattice. The learned potential PET-MAD, which knows no charge, relaxed 72 starts of the bare defect and 52 with the passivant, and proposed their forms. Rough neutral single points, and then the relaxed states' orbitals, suggested which charges could be stable with the Fermi level between about -0.3 and 1.2 eV on HSE06's scale below. No charge past ±4 was tried, nor past ±2 in a cell that differs from the clean one only by an O atom or an added H. r²SCAN relaxed the likeliest forms, and any that were built by rule, with the charge +4, +3, +2, +1, 0, −1, −2, −3 or −4 when bare and +2, +1, 0, −1 or −2 with the passivant. In each charge that the bare defect or the passivated one held, it also relaxed any new form among the lowest two that another learned potential found from those forms and 32 or more distortions. For the bare and the passivated defect that search had two rounds, whose starts and forms are counted together, repeats included. The second had more and other distortions, and handed up to twice as many forms to r²SCAN. In the end each charge's Gaussian was moved across the layers from the defect's centre, by its fitted dipole over that charge and by 4 Å at most. The dipole was fitted again there, and that correction is the one used unless it gave a lower energy. The forms were then ranked again. HSE06 relaxed the lowest of them, and further starts. Each charge's lowest state was then solved again with a free spin and a search for lower electronic states. A charge counts only if it stays at the defect, and its periodic images are removed by this study's own solution of Komsa and Pasquarello's model for layered dielectrics. The single points are only of the charges that HSE06 holds. So small a cell can't show a shallow level. A layer's band edges are calculated apart, in the same functional on a k-mesh, and lined up by the potential at its inner atoms. They are the bulk material's, and lack a thin layer's confinement, though a monolayer's are those of the lone sheet. A crystal's have r²SCAN's shift from spin–orbit coupling, which nothing else has, and a glass's lie in the tails of its bands. No energy has vibrations or temperature.", "known_errors": "Against 10 measured activation energies of H₂'s reaction with dangling bonds and of the H's loss, with zero-point terms, HSE06 was 0.35 eV off on average (16% of their size). That missed our marks, but beat predicting no change between like cases. The others' mean misses were: HISS 0.36 eV (17%), r²SCAN 0.39 eV (18%). At the Si and Ge of a channel, its barriers counted from H₂ in the gas were on average 0.33 eV too low (21%), and its energies to free an H atom 0.48 eV too high (18%). Some of the measured barriers count from H₂ dissolved in the oxide, which could move that first error by 0.1 eV (6%) either way. Those are all in Si, SiGe, SiC or SiO₂, and no other material's, passivant's or step's energy was checked. r²SCAN's anharmonic X–H stretches were on average 2.6% from 12 measured ones, some of them on free surfaces. That failed our check, as it did no better between like cases than predicting no change. Against 10 measured levels of dangling bonds at Si and SiC under SiO₂, HSE06 was 0.58 eV off on average (28% of the gap). That failed our check, as it did no better between like cases than predicting no change. On Si its +1/0 levels were on average 0.31 eV too low (28%), and its 0/−1 levels 0.13 eV too high (12%). On SiC those of a C adatom over a second-layer C, which may not be the measured centre, were 2.01 eV too high (62%). Against 46 measured levels of main-group defects in bulk crystals, placed in the middle of such stacks' channels, HSE06 gave a value for 43, and was 0.13 eV off on average (7% of the gap). That missed our marks, but beat predicting no change between like cases. Against 24 measured levels of transition metals placed likewise, HSE06 was 0.18 eV off on average (13% of the gap). That passed our check. Against 9 measured levels in insulators, which are less surely assigned, HSE06 gave a value for 7, and was 0.54 eV off on average (8% of the insulator's calculated gap), mostly too low. That missed our marks, but beat predicting no change between like cases. Against 36 measured valence offsets at insulators, HSE06 was 0.73 eV off on average (36% of their size), mostly too low. That missed our marks, but beat predicting no change between like cases. HSE06's isotropic hyperfine couplings were a median of 22% from 9 measured ones. That missed our marks, but beat predicting no change between like cases. A 4×4 k-mesh moved r²SCAN's formation energies of seven defects by up to 0.03 eV (about 1%) in a stack on Si that is 12 Å wide, and a Si vacancy's by 0.18 eV (about 5%) in one of 11 Å. The search for forms had one round unless the method says two, and it can miss a lower one, above all in a glass. After one round, a harder search put some charge over 0.1 eV lower in r²SCAN in 18 of 70 random defects, by 0.55 eV on average (19% of those formation energies) and up to 1.3. After two, a third round did so in 8 of 50 others, by 0.47 eV on average (23% of those formation energies) and up to 1.0. A state with fewer than two unpaired electrons had our DFT code's light search for lower electronic states, and its standard one lowered none of 180 such states. In 139 defects, VASP's r²SCAN levels on the same structures differed by 0.02 eV on average (0.8% of the first layer's HSE06 gap). In 73 cases drawn at random, a wider search from another seed found a passivated form over 0.1 eV lower in r²SCAN for 21, by up to 3.44 eV (74% of its binding energy). In 69 cases, VASP's r²SCAN binding energy on the same structures differed by 0.03 eV on average (0.5%).", "notes": ["The lone interstitial: In HSE06's charge +1 it brings the new bonds Si55–H209 and Ge61–H209. In HSE06's charge −1 it brings the new bond Si64–H209.", "Where a charge has rebonded, that goes into its binding and reaction energies too.", "At a level outside the gap of Si₀.₇₅Ge₀.₂₅, one of the two charges would in time give its carrier to those bands. It stays at the defect here, since this thin cell's gap is wider or its own atoms hold it.", "Bare: In HSE06's charge +2 every held start rebonded, so that the defect left the site at which it was made, or spread into the glass. A level to a charge that stayed includes that rearrangement, which needn't be undone when the carrier returns.", "Bare: In r²SCAN charge +1 lies 0.78 eV lower, by its relaxation alone, once the defect has moved to a site nearby, which isn't counted here.", "Bare: In r²SCAN charge 0 lies 0.47 eV lower, by its relaxation alone, once the defect has moved to a site nearby, which isn't counted here.", "Bare: In r²SCAN charge −1 lies 0.62 eV lower, by its relaxation alone, once the defect has moved to a site nearby, which isn't counted here.", "Bare: In r²SCAN charge −2 lies 0.64 eV lower, by its relaxation alone, once the defect has moved to a site nearby, which isn't counted here.", "Bare: In HSE06 these atoms have left their sites in the clean stack, by up to 1.6 Å: in charge 0 and −1, Si96. The energies and levels of such a charge include that rearrangement.", "Bare: In charge 0 and −1 the atoms ended in different forms in HSE06 and r²SCAN, so part of their difference is one of structure.", "Bare: In a separate study of the same states, a cell of twice the area moved HSE06's level 0/−1 by +0.18 eV (20% of the gap) and −1/−2 by -0.25 eV (28% of the gap). So the levels aren't converged to better than that."], "conventions": "Edges, levels and orbitals count from each functional's own valence edge of Si₀.₇₅Ge₀.₂₅, where that layer comes nearest to the bare defect, though a lone interstitial inside that layer counts from the edge at its own place. A built-in field makes that edge vary with depth, which moves any energy that changes the charge. A binding energy is what it takes to remove the passivant, and a reaction energy is negative where passivation gives energy off. An energy at an edge or at mid-gap has the Fermi level there in Si₀.₇₅Ge₀.₂₅, and each defect in its lowest held charge. Atoms keep their numbers in the clean stack, added ones follow those, and z runs across the layers. Each near atom is at its periodic image nearest the defect, so a bond may cross the cell's edge. An IAO charge is an atom's charge in our DFT code's intrinsic atomic orbitals.", "band_edges_eV": {"HSE06": {"Si₀.₇₅Ge₀.₂₅": {"valence": 0.0, "conduction": 0.91}, "amorphous SiO₂": {"valence": -3.73, "conduction": 3.74}}, "HISS": {"Si₀.₇₅Ge₀.₂₅": {"valence": 0.0, "conduction": 1.17}, "amorphous SiO₂": {"valence": -4.26, "conduction": 4.29}}, "TASK": {"Si₀.₇₅Ge₀.₂₅": {"valence": 0.0, "conduction": 0.84}, "amorphous SiO₂": {"valence": -3.55, "conduction": 4.94}}, "r²SCAN": {"Si₀.₇₅Ge₀.₂₅": {"valence": 0.0, "conduction": 0.57}, "amorphous SiO₂": {"valence": -3.13, "conduction": 3.23}}, "G₀W₀ from HSE06, in the bulk crystal, on HSE06's scale, with no like correction to the defect's levels": {"known_error": "G₀W₀'s edges aren't shown to be better than the hybrids'. It has no vertex terms or vibrations, its gap of Si is 1.41 eV, or 26% over the 1.12 measured at room temperature, and a start from r²SCAN made seven crystals' gaps 6 to 15% narrower.", "Si₀.₇₅Ge₀.₂₅": {"valence": -0.55, "conduction": 0.63}}}, "binding_energy_eV": {"against 2 free H atoms": {"with both in charge 0": {"HSE06": 6.13, "HISS": 6.42, "r²SCAN": 6.13}, "with both in charge −1": {"HSE06": 5.91, "HISS": 6.21, "r²SCAN": 6.01}, "with both in charge −2": {"HSE06": 5.69, "HISS": 6.06, "r²SCAN": 5.84}, "at the valence edge": {"HSE06": 6.13, "HISS": 6.42, "r²SCAN": 6.13}, "at mid-gap": {"HSE06": 6.11, "HISS": 6.42, "r²SCAN": 6.08}, "at the conduction edge": {"HSE06": 5.76, "HISS": 6.19, "r²SCAN": 6.0}}, "against 2 separate atoms of interstitial H, as found at one place 8.3 Å into the Si₀.₇₅Ge₀.₂₅": {"at the valence edge, where HSE06 gives that the charge +1": {"HSE06": 3.81, "r²SCAN": 4.03}, "at mid-gap, where HSE06 gives that the charge −1": {"HSE06": 4.7, "r²SCAN": 4.41}, "at the conduction edge, where HSE06 gives that the charge −1": {"HSE06": 3.43, "r²SCAN": 3.75}}}, "reaction_energy_at_mid-gap_eV": {"exchanging atoms with H₂ molecules": {"HSE06": -1.58, "HISS": -1.9, "r²SCAN": -1.41}}, "effect on the gap of Si₀.₇₅Ge₀.₂₅": {"bare, it has a deep level in the gap; with the passivant, it has a deep level in the gap": ["HSE06", "HISS", "TASK", "r²SCAN"]}, "lowest_held_charges_as_the_Fermi_level_rises_through_that_gap": {"bare": {"HSE06": ["0", "−1", "−2"], "HISS": ["0", "−1", "−2"], "TASK": ["0", "−1", "−2"], "r²SCAN": ["0", "−1", "−2"]}, "passivated": {"HSE06": ["0", "−1"], "HISS": ["0", "−1"], "TASK": ["0", "−1", "−2"], "r²SCAN": ["0", "−1"]}}, "charge_transition_levels_eV": {"bare": {"+2/+1, which are never the lowest together in HSE06": {"HSE06": -0.15, "HISS": -0.06, "TASK": -0.25, "r²SCAN": -0.21}, "+2/0": {"HSE06": -0.26, "HISS": -0.14, "r²SCAN": -0.34}, "+1/0, which are never the lowest together in HSE06": {"HSE06": -0.38, "HISS": -0.22, "TASK": -0.53, "r²SCAN": -0.47}}, "passivated": {"0/−1": {"HISS": 0.86, "TASK": 0.42, "r²SCAN": 0.36}, "−1/−2": {"HSE06": 0.98, "HISS": 1.3, "TASK": 0.84, "r²SCAN": 0.73}}}, "agreement_of_the_functionals": {"spread_of_the_binding_energy_at_mid-gap": "0.34 eV, or 6% of HSE06's binding energy", "all_give_the_reaction_with_the_elements_one_sign": true}, "bare_at_mid-gap_in_HSE06": [{"charge": "−1", "net_spin_moment_mu_B": 1, "atoms": [{"atom": "Si80", "bonds_angstrom": {"Si70": 2.356, "Ge71": 2.405, "Si85": 2.427}, "bond_angles_degrees": [100.2, 102.0, 103.1], "iao_charge": -0.1, "iao_charge_in_the_clean_stack": 0.03}, {"atom": "Si75", "bonds_angstrom": {"Si72": 2.377, "Ge67": 2.394, "Si83": 2.404}, "bond_angles_degrees": [95.5, 102.8, 104.7], "iao_charge": -0.11, "iao_charge_in_the_clean_stack": 0.02}, {"atom": "Si96", "bonds_angstrom": {"O196": 1.675, "Si104": 2.338, "Ge103": 2.406, "Ge91": 2.617}, "bond_angles_degrees": [97.5, 98.5, 99.8, 101.8, 117.2, 135.7], "iao_charge": 0.55, "iao_charge_in_the_clean_stack": -0.08}, {"atom": "Ge91", "bonds_angstrom": {"Si102": 2.388, "Si99": 2.408, "Si81": 2.482, "Si96": 2.617}, "bond_angles_degrees": [92.1, 95.0, 95.1, 107.6, 113.2, 152.1], "iao_charge": -0.21, "iao_charge_in_the_clean_stack": -0.21}, {"atom": "Si87", "bonds_angstrom": {"Si78": 2.342, "Si79": 2.35, "Si104": 2.363, "Ge93": 2.424}, "bond_angles_degrees": [92.2, 96.9, 107.4, 108.0, 116.9, 135.7], "iao_charge": -0.06, "iao_charge_in_the_clean_stack": 0.02}, {"atom": "Si104", "bonds_angstrom": {"O144": 1.698, "Si89": 2.33, "Si96": 2.338, "Si87": 2.363}, "bond_angles_degrees": [98.3, 101.3, 107.1, 109.7, 116.2, 121.4], "iao_charge": 0.49, "iao_charge_in_the_clean_stack": 1.03}, {"atom": "O196", "bonds_angstrom": {"Si131": 1.62, "Si96": 1.675}, "bond_angles_degrees": [126.1], "iao_charge": -0.91, "iao_charge_in_the_clean_stack": -0.91}], "distances_across_the_defect_angstrom": {"Si96–Ge91": 2.62, "Si80–Si75": 3.02, "Si80–Ge91": 3.74, "Si75–Ge91": 3.86, "Si75–Si96": 3.98, "Si80–Si96": 4.1}, "new_bonds_angstrom": {"Si87–Si104": 2.36, "Ge91–Si96": 2.62, "Si96–O196": 1.68}, "broken_bonds_angstrom": {"Si87–Si96": 4.1, "Si104–O196": 3.05}, "largest_move_of_a_host_atom_angstrom": {"within 5 Å": 1.6, "beyond": 1.03}, "hirshfeld_spins": {"Si80": 0.22, "Si75": 0.2, "Si85": 0.07, "Si83": 0.07}, "hyperfine_couplings_MHz": [{"atom": "Si80", "isotope": "Si-29", "isotropic": -479.8, "principal_values": [-520.4, -462.9, -456.1]}, {"atom": "Si75", "isotope": "Si-29", "isotropic": -475.5, "principal_values": [-512.3, -460.1, -454.2]}, {"atom": "Si85", "isotope": "Si-29", "isotropic": -113.4, "principal_values": [-125.9, -109.9, -104.5]}, {"atom": "Si83", "isotope": "Si-29", "isotropic": -93.6, "principal_values": [-105.3, -90.5, -85.0]}], "localised_orbitals": [{"spin": "up", "filling": 1.0, "share_on_the_near_atoms": 0.62, "largest_shares": {"Si80": 0.18, "Si75": 0.18, "Si85": 0.07, "Si83": 0.07}}, {"eV": 1.08, "spin": "down", "filling": 0.0, "share_on_the_near_atoms": 0.6, "largest_shares": {"Si80": 0.18, "Si75": 0.16, "Si85": 0.07, "Si83": 0.07}}], "included_correction_for_periodic_images_eV": 0.03}], "passivated_in_HSE06": [{"charge": "0", "net_spin_moment_mu_B": 0, "atoms": [{"atom": "H209", "bonds_angstrom": {"Si75": 1.486}, "iao_charge": -0.09}, {"atom": "H210", "bonds_angstrom": {"Si96": 1.482}, "iao_charge": -0.09}, {"atom": "Si80", "bonds_angstrom": {"Si85": 2.353, "Si70": 2.361, "Ge71": 2.532}, "bond_angles_degrees": [99.3, 100.0, 112.0], "iao_charge": 0.05, "iao_charge_in_the_clean_stack": 0.03}, {"atom": "Si75", "bonds_angstrom": {"H209": 1.486, "Si83": 2.296, "Si72": 2.314, "Ge67": 2.359}, "bond_angles_degrees": [105.1, 106.7, 108.2, 109.7, 111.1, 115.4], "iao_charge": 0.11, "iao_charge_in_the_clean_stack": 0.02}, {"atom": "Si96", "bonds_angstrom": {"H210": 1.482, "Si104": 2.275, "Si87": 2.328, "Ge103": 2.353}, "bond_angles_degrees": [105.9, 106.4, 106.9, 107.8, 114.4, 114.8], "iao_charge": 0.02, "iao_charge_in_the_clean_stack": -0.08}, {"atom": "Ge91", "bonds_angstrom": {"Si81": 2.374, "Si102": 2.384, "Si99": 2.549}, "bond_angles_degrees": [93.6, 95.5, 100.7], "iao_charge": -0.18, "iao_charge_in_the_clean_stack": -0.21}], "distances_across_the_defect_angstrom": {"Si80–Ge91": 2.87, "Si80–Si75": 3.78, "Si75–Ge91": 3.85, "Si80–Si96": 4.02, "Si96–Ge91": 4.08, "Si75–Si96": 4.34}, "new_bonds_angstrom": {"Si75–H209": 1.49, "Si96–H210": 1.48}, "largest_move_of_a_host_atom_angstrom": {"within 5 Å": 0.57, "beyond": 0.41}, "localised_orbitals": [{"eV": 0.9, "spin": "both", "filling": 0.0, "share_on_the_near_atoms": 0.59, "largest_shares": {"Si80": 0.17, "Ge91": 0.15, "Ge71": 0.07, "Si99": 0.06}}], "included_correction_for_periodic_images_eV": 0.0, "near_atoms_angstrom": {"H209": [0.57, 0.2, -0.83], "H210": [-0.6, 0.19, 0.86], "Ge91": [1.12, -1.85, 0.82], "Si80": [-0.94, -1.85, -1.16], "Si96": [-1.56, 1.16, 1.44], "Si75": [1.44, 1.04, -1.7], "Si83": [2.68, 2.32, -0.26], "Ge71": [-2.38, -2.66], "Si87": [-2.79, 2.37, -0.12], "Si99": [2.81, -0.61, 2.28], "Si104": [-0.33, 2.66, 2.62], "Si72": [0.02, 2.35, -2.98], "Si89": [1.2, 3.56, 1.06], "Si85": [-2.62, -3.03, -0.01], "Ge67": [2.86, -2.92], "Ge103": [-2.87, 0.01, 3.02], "O190": [2.11, -0.01, 3.61], "Si81": [2.78, -3.18, -0.23], "Si70": [0.1, -3.17, -2.81], "Si102": [0.4, -3.54, 2.33], "O196": [0.27, 1.86, 3.92], "Ge95": [-3.91, -1.44, 1.3], "O191": [-0.17, -0.72, 4.63]}}, {"charge": "−1", "net_spin_moment_mu_B": 1, "atoms": [{"atom": "H209", "bonds_angstrom": {"Si75": 1.492}, "iao_charge": -0.07}, {"atom": "H210", "bonds_angstrom": {"Si96": 1.479}, "iao_charge": -0.07}, {"atom": "Si80", "bonds_angstrom": {"Si85": 2.343, "Si70": 2.349, "Ge71": 2.456}, "bond_angles_degrees": [101.8, 102.5, 108.0], "iao_charge": -0.07, "iao_charge_in_the_clean_stack": 0.03}, {"atom": "Si75", "bonds_angstrom": {"H209": 1.492, "Si83": 2.301, "Si72": 2.321, "Ge67": 2.357}, "bond_angles_degrees": [106.6, 106.7, 108.2, 108.5, 111.7, 114.9], "iao_charge": 0.1, "iao_charge_in_the_clean_stack": 0.02}, {"atom": "Si96", "bonds_angstrom": {"H210": 1.479, "Si104": 2.279, "Si87": 2.33, "Ge103": 2.358}, "bond_angles_degrees": [105.3, 107.1, 107.1, 108.8, 113.9, 114.3], "iao_charge": 0.02, "iao_charge_in_the_clean_stack": -0.08}, {"atom": "Ge91", "bonds_angstrom": {"Si81": 2.378, "Si102": 2.382, "Si99": 2.446}, "bond_angles_degrees": [92.4, 94.7, 102.6], "iao_charge_in_the_clean_stack": -0.21}], "distances_across_the_defect_angstrom": {"Si80–Ge91": 3.23, "Si80–Si75": 3.69, "Si75–Ge91": 3.85, "Si80–Si96": 3.94, "Si96–Ge91": 4.01, "Si75–Si96": 4.26}, "new_bonds_angstrom": {"Si75–H209": 1.49, "Si96–H210": 1.48}, "largest_move_of_a_host_atom_angstrom": {"within 5 Å": 0.34, "beyond": 0.16}, "hirshfeld_spins": {"Si80": 0.23, "Ge91": 0.22, "Si99": 0.08, "Ge71": 0.05}, "hyperfine_couplings_MHz": [{"atom": "Si80", "isotope": "Si-29", "isotropic": -468.7, "principal_values": [-519.1, -445.9, -441.2]}, {"atom": "Ge91", "isotope": "Ge-73", "isotropic": -188.7, "principal_values": [-207.9, -180.2, -178.1]}, {"atom": "Si99", "isotope": "Si-29", "isotropic": -141.8, "principal_values": [-160.2, -133.4, -131.9]}, {"atom": "Ge71", "isotope": "Ge-73", "isotropic": -31.6, "principal_values": [-36.0, -29.9, -28.9]}], "localised_orbitals": [{"eV": -0.48, "spin": "up", "filling": 1.0, "largest_shares": {"Ge91": 0.07, "Si80": 0.06, "Si81": 0.04, "Si90": 0.04}}, {"eV": -0.05, "spin": "down", "filling": 1.0, "share_on_the_near_atoms": 0.5, "largest_shares": {"Ge91": 0.11, "Si80": 0.11, "Si81": 0.05, "Si70": 0.04}}, {"eV": 0.41, "spin": "up", "filling": 1.0, "share_on_the_near_atoms": 0.64, "largest_shares": {"Si80": 0.17, "Ge91": 0.17, "Si99": 0.07, "Ge71": 0.05}}, {"eV": 1.22, "spin": "down", "filling": 0.0, "largest_shares": {"Ge91": 0.14, "Si80": 0.13, "Si99": 0.05, "Ge71": 0.04}}], "included_correction_for_periodic_images_eV": 0.04}, {"charge": "−2", "net_spin_moment_mu_B": 0, "atoms": [{"atom": "H209", "bonds_angstrom": {"Si80": 1.514}, "iao_charge": -0.05}, {"atom": "H210", "bonds_angstrom": {"Si96": 1.474}, "iao_charge": -0.06}, {"atom": "Si80", "bonds_angstrom": {"H209": 1.514, "Si70": 2.335, "Si85": 2.336, "Ge71": 2.386}, "bond_angles_degrees": [102.3, 102.8, 111.1, 111.3, 112.0, 116.7], "iao_charge": 0.1, "iao_charge_in_the_clean_stack": 0.03}, {"atom": "Si75", "bonds_angstrom": {"Si83": 2.312, "Si72": 2.356, "Ge67": 2.385}, "bond_angles_degrees": [98.2, 102.2, 103.6], "iao_charge": -0.19, "iao_charge_in_the_clean_stack": 0.02}, {"atom": "Si96", "bonds_angstrom": {"H210": 1.474, "Si104": 2.288, "Si87": 2.33, "Ge103": 2.365}, "bond_angles_degrees": [104.2, 105.9, 106.7, 112.2, 113.4, 114.2], "iao_charge": 0.03, "iao_charge_in_the_clean_stack": -0.08}, {"atom": "Ge91", "bonds_angstrom": {"Si99": 2.381, "Si81": 2.399, "Si102": 2.402}, "bond_angles_degrees": [87.5, 94.1, 101.5], "iao_charge_in_the_clean_stack": -0.21}], "distances_across_the_defect_angstrom": {"Si75–Ge91": 3.46, "Si80–Si75": 3.57, "Si80–Ge91": 3.74, "Si75–Si96": 3.85, "Si96–Ge91": 3.91, "Si80–Si96": 4.1}, "new_bonds_angstrom": {"Si80–H209": 1.51, "Si96–H210": 1.47}, "largest_move_of_a_host_atom_angstrom": {"within 5 Å": 0.27, "beyond": 0.13}, "localised_orbitals": [{"eV": 0.34, "spin": "both", "filling": 1.0, "share_on_the_near_atoms": 0.59, "largest_shares": {"Ge91": 0.14, "Si75": 0.11, "Si99": 0.05, "H209": 0.04}}, {"eV": 0.74, "spin": "both", "filling": 1.0, "share_on_the_near_atoms": 0.64, "largest_shares": {"Si75": 0.17, "Ge91": 0.17, "Si102": 0.06, "Si72": 0.05}}], "included_correction_for_periodic_images_eV": 0.15}], "hydrogen's_vibrations_in_r²SCAN": {"charge": "0", "stretches_with_only_that_bond's_atoms_moving_per_cm": [{"bond": "Si96–H210", "length_angstrom": 1.481, "with_H": {"harmonic": 2214, "anharmonic_fundamental": 2132}, "with_D": {"harmonic": 1593, "anharmonic_fundamental": 1550}}], "harmonic_modes_of_its_H_with_all_other_atoms_held_per_cm": [533, 558, 584, 619, 2134, 2180], "their_zero_point_energy_eV": {"H": 0.41, "D": 0.29}}, "higher_forms_with_the_passivant": {"charge 0": {"HSE06": [{"eV_higher": 0.18, "net_spin_moment_mu_B": 0, "new_bonds_angstrom": {"Ge91–H210": 1.52, "Si96–H209": 1.48}}], "r²SCAN": [{"eV_higher": 0.07, "net_spin_moment_mu_B": 0, "new_bonds_angstrom": {"Si75–H209": 1.48, "Si80–H210": 1.48}}, {"eV_higher": 0.12, "net_spin_moment_mu_B": 0, "new_bonds_angstrom": {"Ge91–H210": 1.52, "Si96–H209": 1.48}}, {"eV_higher": 0.45, "net_spin_moment_mu_B": 0, "new_bonds_angstrom": {"Si75–H209": 1.49, "Ge91–H210": 1.53}}, {"eV_higher": 0.5, "net_spin_moment_mu_B": 0, "new_bonds_angstrom": {"Si80–H209": 1.49, "Ge91–H210": 1.53}}, {"eV_higher": 1.14, "net_spin_moment_mu_B": 0, "new_bonds_angstrom": {"Si75–H209": 1.52, "Si80–Si96": 2.47, "Ge91–Si96": 2.7, "Si104–H210": 1.47}, "broken_bonds_angstrom": {"Si87–Si96": 2.85, "Si96–Si104": 3.62}}]}, "charge −1": {"HSE06": [{"eV_higher": 0.07, "net_spin_moment_mu_B": 1, "new_bonds_angstrom": {"Ge91–H210": 1.52, "Si96–H209": 1.48}}], "r²SCAN": [{"eV_higher": 0.04, "net_spin_moment_mu_B": 1, "new_bonds_angstrom": {"Si80–H209": 1.49, "Si96–H210": 1.48}}, {"eV_higher": 0.34, "net_spin_moment_mu_B": 1, "new_bonds_angstrom": {"Si80–H209": 1.5, "Ge91–H210": 1.53}}, {"eV_higher": 1.41, "net_spin_moment_mu_B": 1, "new_bonds_angstrom": {"Si75–H209": 1.5, "Si96–H210": 1.66, "Si104–H210": 1.59}, "broken_bonds_angstrom": {"Si96–Si104": 3.14}}]}, "charge −2": {"r²SCAN": [{"eV_higher": 0.18, "net_spin_moment_mu_B": 0, "new_bonds_angstrom": {"Si75–H210": 1.48, "Si80–H209": 1.48}}, {"eV_higher": 0.33, "net_spin_moment_mu_B": 0, "new_bonds_angstrom": {"Si80–H209": 1.55, "Ge91–H210": 1.53}}, {"eV_higher": 1.52, "net_spin_moment_mu_B": 0, "new_bonds_angstrom": {"Si75–H209": 1.81, "Si80–H209": 1.64, "Si96–H210": 1.63, "Si104–H210": 1.56}, "broken_bonds_angstrom": {"Si96–Si104": 3.09}}]}}, "charges_tried_and_not_held_with_the_passivant": {"r²SCAN": {"+2": "a hole lay in the stack's own filled states, wholly or in part"}}, "run_times": ["r²SCAN relaxation in our DFT code, 92 runs (207 to 209 atoms): 37 to 902 s each on 16 vCPUs (AMD EPYC, AMD EPYC 9755, AMD EPYC 9R45, Intel Xeon, Intel Xeon 6975P-C, Intel Xeon Platinum 8488C).", "search of the defect's forms with the learned potential PET-MAD, 6 runs (207 to 209 atoms): 157 to 298 s each on 16 vCPUs (AMD EPYC, Intel Xeon).", "r²SCAN single point with a search for lower states in our DFT code, 11 runs (207 to 209 atoms): 89 to 682 s each on 16 vCPUs (AMD EPYC, AMD EPYC 9R45, Intel Xeon, Intel Xeon 6975P-C).", "r²SCAN rough single points on the proposed forms in our DFT code, 16 runs (207 to 209 atoms): 23 to 177 s each on 16 vCPUs (AMD EPYC, AMD EPYC 9755, Intel Xeon, Intel Xeon 6975P-C).", "relaxations with a learned potential, and not DFT, 22 runs (207 to 209 atoms): 4 to 13 s each on one shared H100.", "HSE06 relaxation in our DFT code, 21 runs (207 to 209 atoms): 214 to 1,357 s each on 16 vCPUs (AMD EPYC, AMD EPYC 9755, AMD EPYC 9R45, Intel Xeon, Intel Xeon 6975P-C).", "HSE06 single point with a search for lower states in our DFT code, 4 runs (208 to 209 atoms): 30 to 37 s each on one H100.", "HSE06 single point with a search for lower states in our DFT code, 8 runs (207 to 209 atoms): 425 to 1,024 s each on 32 vCPUs (AMD EPYC, AMD EPYC 9755, Intel Xeon).", "r²SCAN relaxation in our DFT code, 35 runs (208 to 209 atoms): 11 to 22 s each on one H100.", "r²SCAN single point with a search for lower states in our DFT code, 3 runs (209 atoms): 10 to 15 s each on one H100.", "HSE06 relaxation in our DFT code, 5 runs (209 atoms): 14 to 29 s each on one H100.", "HISS single point with a search for lower states in our DFT code, 5 runs (207 atoms): 470 to 885 s each on 32 vCPUs (AMD EPYC, AMD EPYC 9755, Intel Xeon).", "HISS single point with a search for lower states in our DFT code (208 atoms): 58 s on one H200.", "TASK single point with a search for lower states in our DFT code, 6 runs (207 to 208 atoms): 91 to 512 s each on 16 vCPUs (AMD EPYC, Intel Xeon).", "HISS single point with a search for lower states in our DFT code, 3 runs (209 atoms): 44 to 46 s each on one H100.", "TASK single point with a search for lower states in our DFT code, 3 runs (209 atoms): 13 to 15 s each on one H100.", "r²SCAN displacements of hydrogen in our DFT code (209 atoms): 633 s on 16 vCPUs (AMD EPYC 9755)."]}